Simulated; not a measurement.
{"film": "amorphous Si₄O₅N₂", "guest": "Cd", "method": "Plane-wave PAW DFT in our DFT code, at Γ, in fixed periodic cells with one added atom of the guest. Many starts were proposed by a learned potential, and r²SCAN found every structure here, with a cutoff of 330 eV, coarse grids and a held total spin. Energies are single points at those structures, with a free spin and the program's search for lower electronic states, in r²SCAN, r²SCAN+rVV10 and PBEsol at 570 eV, and in HSE06 and DD-PBE0 at 510 eV. (The cutoffs are smooth, and the program's warnings quote their upper ends, 10% higher.) Another method may prefer another site, spin or path than r²SCAN's. DD-PBE0 is PBE0 with 1/ε∞ of exact exchange, here 0.39. A full shell with a wide gap was tested for a magnetic state only in r²SCAN. There is no spin–orbit coupling, and no thermal or zero-point term. A cell's highest filled and lowest empty Kohn–Sham levels are given where they lie at the guest, shifted for its images, which can put them outside the gap.", "cells": "The film is modelled by 6 periodic cells, with no surface, which were chosen from 32 for a low energy, a wide gap and few dangling bonds. First learned NEP potentials quenched them from the melt at a median rate of about 4 K/ps and a chosen density, with springs against gas molecules, and the learned PET-MAD-S 1.6 annealed those. r²SCAN, in an earlier build of our DFT code, then aged each by keeping whichever of over 100 local disturbances lowered it, and r²SCAN+rVV10 relaxed it to zero stress. This record uses 2 of them.", "check_against_measurements": "We found no measured energy of solution or charge level to check these against. Ten ions' bonds in silica, two silicate glasses and As₂Se₃ were a mean of 3.7% from those in X-ray absorption, and mostly too long, which missed our mark of 3%. The measured ions have compensating charges nearby, which these lack, and six are in a glass of another composition.", "known_errors": "Cells scatter by a median 0.14 eV, and in 10 trials another seed's first search moved the stablest energy by a mean of 0.15 eV (each about 6% of a typical one), and at worst by 0.65 eV. In cells four times as large, 9 energies at charge +1 moved by a mean of 0.02 eV (about 1%), 16 at +2 by 0.10 eV (2%), and 10 at higher charges by 0.25 eV (5%), and at worst by 0.53 eV. About a tenth of charged sites have a potential that is centred away from the guest, and can be further off. VASP's r²SCAN, at the same structures, differed from 21 energies of solution by a mean of 0.04 eV (1.5%). A search twice as hard found a site over 0.1 eV lower for 16 of 81 charges, and ended that much higher for 3. Real films have rarer and deeper sites, and other defects, than a few small cells do, and their density may differ.", "film_alone": {"atoms_in_a_cell": {"N": 20, "O": 50, "Si": 40}, "density_g_per_cm3": 2.5, "r²SCAN_permittivity_at_Γ_as_a_median_of_three_cells": {"static": 4.71, "optical": 2.55}, "gap_at_Γ_eV": {"r²SCAN": 4.7, "r²SCAN+rVV10": 4.6, "PBEsol": 4.09, "HSE06": 5.65, "DD-PBE0": 7.7}}, "definitions": "An energy of solution is that of moving one atom from its own crystal (hcp Cd, relaxed in each semilocal method on a dense mesh), or from the vacuum, to the lowest site found in a cell. Any electrons go to or from the middle of that method's gap. A real contact sets another Fermi level, and each eV higher adds the charge × 1 eV, so a negative energy needn't mean that the metal dissolves. A charge is the whole cell's, and needn't be the guest's oxidation state. Its images are corrected by Kumagai and Oba's scheme. Charges from 0 to +2 were tried. A learned potential relaxed over 100 starts in a cell, in its voids and its bonds, and at each charge r²SCAN relaxed the lowest few and some others. The guest replaces no atom, so a slow reaction with the film could end lower. A charge has values only if r²SCAN leaves no loose electron, hole or spin in the film in at least half of the cells, though the film's own bonds may take up or give a pair of electrons. A level under 0 or over the gap lies in a band. Two of the film's atoms count as bonded up to 0.33 Å over their covalent radii's sum, unless both are Si, Ge, B or P and they share two or more N, O or C neighbours. A bond is listed as broken or made only if their distance also changes by over 0.5 Å, and a metal's contacts with metals, Si or Ge aren't listed.", "stablest_charge_at_mid-gap": {"r²SCAN": "0", "r²SCAN+rVV10": "0", "PBEsol": "0", "HSE06": "0", "DD-PBE0": "0"}, "its_mean_energy_of_solution_eV": {"from_its_crystal": {"r²SCAN": 0.51, "r²SCAN+rVV10": 0.43, "PBEsol": 0.74}, "from_the_free_atom": {"r²SCAN": -0.56, "r²SCAN+rVV10": -0.9, "PBEsol": -0.46, "HSE06": -0.21, "DD-PBE0": -0.36}}, "mean_charge_levels_over_the_valence_edge_eV": {"r²SCAN": {"+2/0": 1.31}, "r²SCAN+rVV10": {"+2/0": 1.32}, "PBEsol": {"+2/0": 1.11}, "HSE06": {"+2/0": 1.95}, "DD-PBE0": {"+2/0": 3.09}}, "methods_agree_on": {"the_stablest_charge": true, "the_sign_from_its_crystal": true, "the_sign_from_the_free_atom": true}, "by_charge": {"0": {"mean_from_its_crystal_eV": {"r²SCAN": 0.51, "r²SCAN+rVV10": 0.43, "PBEsol": 0.74}, "mean_from_the_free_atom_eV": {"r²SCAN": -0.56, "r²SCAN+rVV10": -0.9, "PBEsol": -0.46, "HSE06": -0.21, "DD-PBE0": -0.36}, "r²SCAN_lowest_sites": {"cell 1": {"from_its_crystal_eV": 1.04, "film's_bonds_changed": "none", "neighbours_Å": "none (the nearest is O at 3.26)", "guest's_Bader_charge_e": 0.13, "cell's_moment_μB": 0, "highest_filled_level": {"over_the_film's_valence_edge_eV": 1.76, "share_on_the_guest": 0.74}, "atoms_within_3.6_Å_of_the_guest_xyz": "O -0.99 0.86 -2.99; O 2.33 0.25 2.30; O -1.06 -3.11 -0.55; O 1.59 -2.83 -1.02; O -2.55 1.97 -1.21; O -2.69 -1.83 1.17; O -2.00 2.57 1.21; N 2.96 1.92 0.00; Si 3.37 0.59 1.07"}, "cell 2": {"from_its_crystal_eV": -0.02, "film's_bonds_changed": {"broken": {"Si–N": 1, "Si–O": 1}, "made": {"Si–O": 1}}, "neighbours_Å": "N 2.16, Si 2.48, O 2.53, O 2.58", "guest's_Bader_charge_e": 0.72, "cell's_moment_μB": 0, "atoms_within_3.6_Å_of_the_guest_xyz": "N -0.18 1.90 -1.00; Si 0.23 -2.01 1.44; O 1.48 1.66 1.20; O -2.52 -0.27 0.46; O 2.73 -0.42 0.65; Si 1.02 2.65 -0.04; Si -2.68 -1.23 -0.89; O 2.32 -1.53 -1.55; O -2.02 -2.59 -0.25; Si 2.71 0.76 1.75; O -1.02 -2.15 2.49; N 0.61 -3.39 0.45; N -2.10 -1.27 -2.52"}}}, "+1": {"mean_from_its_crystal_eV": {"r²SCAN": 1.59, "r²SCAN+rVV10": 1.43, "PBEsol": 1.81}, "mean_from_the_free_atom_eV": {"r²SCAN": 0.52, "r²SCAN+rVV10": 0.1, "PBEsol": 0.61, "HSE06": 0.76, "DD-PBE0": 0.53}, "r²SCAN_lowest_sites": {"cell 1": {"from_its_crystal_eV": 1.56, "charge_correction_in_that_eV": 0.35, "film's_bonds_changed": "none", "neighbours_Å": "N 2.36", "guest's_Bader_charge_e": 0.76, "cell's_moment_μB": 1.0, "guest's_Hirshfeld_moment_μB": 0.64, "highest_filled_level": {"over_the_film's_valence_edge_eV": 1.13, "share_on_the_guest": 0.6}, "lowest_empty_level": {"over_the_film's_valence_edge_eV": 2.31, "share_on_the_guest": 0.59}, "atoms_within_3.6_Å_of_the_guest_xyz": "N -1.34 -1.59 1.12; O -0.11 -0.10 2.77; N -1.21 1.05 -2.38; N -0.06 -1.82 -2.43; O -2.72 1.34 -0.26; O 2.25 1.70 1.17; Si -0.85 -1.54 2.81; Si -0.75 -0.45 -3.22; O 1.24 2.35 -2.38"}, "cell 2": {"from_its_crystal_eV": 1.62, "charge_correction_in_that_eV": 0.31, "film's_bonds_changed": {"broken": {"Si–N": 2, "Si–O": 1}, "made": {"Si–N": 1, "Si–O": 2}}, "neighbours_Å": "N 2.31, N 2.65", "guest's_Bader_charge_e": 0.7, "cell's_moment_μB": 1.0, "guest's_Hirshfeld_moment_μB": 0.63, "highest_filled_level": {"over_the_film's_valence_edge_eV": 0.78, "share_on_the_guest": 0.6}, "lowest_empty_level": {"over_the_film's_valence_edge_eV": 2.05, "share_on_the_guest": 0.55}, "atoms_within_3.6_Å_of_the_guest_xyz": "N -0.80 2.13 -0.37; N 2.63 0.19 0.18; O 1.22 1.79 1.90; O -0.13 -0.63 -3.06; Si -1.35 2.17 -1.93; Si -1.88 2.48 0.88; O -2.14 0.85 -2.43; O -2.98 1.27 0.84; Si 2.71 1.71 1.20; O 2.06 -2.57 1.22; Si 3.24 -0.41 -1.40; O 2.30 -0.80 -2.65"}}}, "+2": {"mean_from_its_crystal_eV": {"r²SCAN": 2.58, "r²SCAN+rVV10": 2.38, "PBEsol": 2.61}, "mean_from_the_free_atom_eV": {"r²SCAN": 1.51, "r²SCAN+rVV10": 1.05, "PBEsol": 1.41, "HSE06": 1.53, "DD-PBE0": 1.16}, "r²SCAN_lowest_sites": {"cell 1": {"from_its_crystal_eV": 2.34, "charge_correction_in_that_eV": 1.23, "film's_bonds_changed": {"broken": {"Si–N": 1}, "made": {"Si–O": 1}}, "neighbours_Å": "N 2.09, N 2.33, O 2.54", "guest's_Bader_charge_e": 1.24, "cell's_moment_μB": 0, "lowest_empty_level": {"over_the_film's_valence_edge_eV": 1.98, "share_on_the_guest": 0.51}, "atoms_within_3.6_Å_of_the_guest_xyz": "N -0.37 -1.63 1.26; N -0.56 1.13 -1.96; O -2.13 1.38 0.08; N 0.52 -1.66 -2.14; O 0.28 0.18 2.98; Si -0.16 -0.33 -2.99; Si -2.29 1.40 -1.56; Si -1.49 -2.76 0.67; Si -0.30 -1.34 2.94"}, "cell 2": {"from_its_crystal_eV": 2.83, "charge_correction_in_that_eV": 1.32, "film's_bonds_changed": {"broken": {"Si–N": 2, "Si–O": 1}, "made": {"Si–N": 1, "Si–O": 2}}, "neighbours_Å": "N 2.08, N 2.18, O 2.60", "guest's_Bader_charge_e": 1.19, "cell's_moment_μB": 0, "lowest_empty_level": {"over_the_film's_valence_edge_eV": 1.36, "share_on_the_guest": 0.47}, "atoms_within_3.6_Å_of_the_guest_xyz": "N -1.37 1.55 -0.13; N 2.10 -0.38 0.44; O 0.74 1.23 2.17; O -0.61 -1.10 -2.68; Si 2.28 1.20 1.54; Si -1.92 1.64 -1.71; Si 2.80 -1.03 -1.14; O 1.80 -1.41 -2.33; Si -2.42 1.88 1.18; O -2.69 0.31 -2.20; O -0.79 1.95 -2.83"}}}}, "doubts": ["Some of these results are doubtful; see the notes after them."], "notes_on_the_results": {"doubts": ["No lower charge than the stablest was tried."]}, "run_times": ["the guest's starting places, by geometry alone, 2 runs: 11 to 12 s each on 4 vCPUs (AMD EPYC 9755).", "relaxations with a learned potential, and not DFT, 12 runs (111 atoms): 5 to 23 s each on one shared H100.", "relaxations at each charge, in r²SCAN at the searches' cutoff, in our DFT code, 2 runs (111 atoms): 58 to 62 s each on one H100.", "single points in r²SCAN, then r²SCAN+rVV10, then PBEsol, with the search for lower states, in our DFT code, 8 runs (110 to 111 atoms): 59 to 249 s each on 8 vCPUs (AMD EPYC, AMD EPYC 9755).", "single points in HSE06, then DD-PBE0, with the search for lower states, in our DFT code, 2 runs (110 atoms): 13 s each on one H200.", "single points in HSE06, then DD-PBE0, with the search for lower states, in our DFT code, 6 runs (111 atoms): 16 to 35 s each on one H100.", "relaxations of the film with the guest taken out, in r²SCAN at the searches' cutoff, in our DFT code, 2 runs (110 atoms): 234 to 250 s each on 4 vCPUs (AMD EPYC 9755).", "relaxations at each charge, in r²SCAN at the searches' cutoff, in our DFT code (111 atoms): 390 s on 4 vCPUs (AMD EPYC 9755).", "single points in r²SCAN, with the search for lower states, in our DFT code (110 atoms): 154 s on 8 vCPUs (AMD EPYC 9755).", "the free atom in r²SCAN, in our DFT code (1 atoms): 21 s on 8 vCPUs (AMD EPYC).", "the free atom in r²SCAN+rVV10, in our DFT code (1 atoms): 33 s on 8 vCPUs (AMD EPYC).", "the free atom in PBEsol, in our DFT code (1 atoms): 8 s on 8 vCPUs (AMD EPYC).", "the free atom in HSE06, in our DFT code (1 atoms): 29 s on 8 vCPUs (AMD EPYC).", "the free atom in DD-PBE0, in our DFT code (1 atoms): 57 s on 8 vCPUs (AMD EPYC 9755).", "the guest's own crystal, relaxed in r²SCAN, in our DFT code (2 atoms): 21 s on 8 vCPUs (AMD EPYC).", "the guest's own crystal, relaxed in r²SCAN+rVV10, in our DFT code (2 atoms): 26 s on 8 vCPUs (AMD EPYC).", "the guest's own crystal, relaxed in PBEsol, in our DFT code (2 atoms): 16 s on 8 vCPUs (AMD EPYC)."]}